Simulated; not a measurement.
{"formula": "LaAg10Zn2", "space_group": "Fmmm", "property": "relaxed structure and formation energy", "method": {"name": "r²SCAN", "program": "dft", "known_error": "On alloys and other crystals with few anions or none in our tests, it missed measured formation enthalpies by 0.05 eV per atom and volumes by 1.5% on average. Its competing phases and elements may have used any of our builds. Put on one zero, their energies agreed within 0.13 meV per atom in nine of ten, but about one magnetic run in fifty ended in another state."}, "notes": ["A learned potential took the relaxation's first steps, and DFT finished it. No distortion of lower symmetry was looked for, except any that an order of spins or orbitals brings, so the crystal may be unstable against one.", "The hull is built from a list of measured and predicted phases of these elements, in the same method. Most of those were relaxed by a learned potential and then loosely by DFT, which in a few left the potential's cell as it was.", "In our tests the cohesive energies of 22 transition metals missed by 0.4 eV per atom on average, and a compound carries its elements' errors in proportion.", "The states at the Fermi level are averaged over about 0.1 eV.", "A label such as Ag1 counts that element's sites, in the structure's order.", "The formation energy is relative to double hcp La, fcc Ag and hcp Zn.", "Our list of phases has no other structure of this formula, so none was compared."], "values": {"formation_energy_eV_per_atom": -0.108, "energy_above_hull_meV_per_atom": 16, "cohesive_energy_eV_per_atom": 2.84, "band_gap_eV": 0.0, "states_at_fermi_level_per_eV_per_atom": 0.36, "unenhanced_sommerfeld_coefficient_mJ_per_K2_per_mol_of_atoms": 0.85, "density_g_per_cm3": 9.31, "volume_Å3_per_atom": 18.49, "magnetic_order": "none", "dimensions_of_bonding": 3, "is_polar": false, "nearest_neighbours_Å": {"Ag–Ag": 2.68, "Zn–Zn": 2.68, "Ag–Zn": 2.69, "La–Ag": 3.33}, "neighbours": {"La": "16 Ag (4 at 3.33, 8 at 3.40 and 4 at 3.59 Å) and 4 Zn at 3.63 Å", "Ag1": "10 Ag (2 at 2.68, 4 at 2.78 and 4 at 2.94 Å) and 2 La at 3.59 Å [icosahedron]", "Ag2": "2 Zn at 2.69 Å, 8 Ag at 2.78 to 3.06 Å and 2 La at 3.40 Å [distorted icosahedron]", "Ag3": "11 Ag at 2.82 to 3.38 Å, 2 Zn at 2.83 Å and 1 La at 3.33 Å", "Zn": "2 Zn at 2.68 Å, 8 Ag (4 at 2.69 and 4 at 2.83 Å) and 2 La at 3.63 Å [icosahedron]"}, "lowest_mixture_of_other_formulas": [{"formula": "LaAg8Zn4", "space_group": "I4/mmm", "share_of_atoms": 0.5, "formation_energy_eV_per_atom": -0.158, "structure_is_from": "OQMD"}, {"formula": "Ag", "share_of_atoms": 0.321}, {"formula": "La14Ag51", "space_group": "P-6", "share_of_atoms": 0.179, "formation_energy_eV_per_atom": -0.253, "structure_is_from": "the Materials Project"}], "energy_above_that_mixture_meV_per_atom": 16}, "structure": {"cell": {"a": 5.358, "b": 13.32, "c": 13.475}, "sites": [["La", "4a", 0, 0, 0], ["Ag", "8e", 0.25, 0.25, 0], ["Ag", "16m", 0, 0.107, 0.3867], ["Ag", "16m", 0, 0.1726, 0.1784], ["Zn", "8d", 0.25, 0, 0.25]], "relaxed_in": "r²SCAN", "before_relaxation": {"source": "a calculated one from the Alexandria database", "space_group": "Fmmm", "cell": {"a": 5.433, "b": 13.424, "c": 13.604}, "sites": [["La", "4a", 0, 0, 0], ["Ag", "8e", 0.25, 0.25, 0], ["Ag", "16m", 0, 0.1065, 0.3873], ["Ag", "16m", 0, 0.1719, 0.1779], ["Zn", "8d", 0.25, 0, 0.25]]}}, "notes_on_the_results": {"notes": ["The relaxed crystal is itself among the listed phases, one from Alexandria.", "No lower state came from starting with parallel spins."]}, "run_times": {"relaxation_and_ground_state": ["The learned potential PET-MAD, first guess at the structure, which DFT may not use (13 atoms): 13 s on 4 vCPUs (AMD EPYC).", "r²SCAN single point, 2 runs (13 atoms): 15 s (160 k-points, light settings) and 18 s (45 k-points, spin-polarised) on 4 vCPUs (AMD EPYC).", "r²SCAN single point, 3 runs (13 atoms): from 9 s to 12 s (both of those: 160 k-points, spin-polarised, light settings) on 16 vCPUs (AMD EPYC), summing to 32 s.", "r²SCAN relaxation (13 atoms, 160 k-points, 5 steps): 11 s on 16 vCPUs (AMD EPYC).", "r²SCAN single point with band energies (13 atoms, 180 k-points, bands at 160 k-points): 18 s on 16 vCPUs (AMD EPYC).", "Together these used 19 vCPU-minutes."]}}